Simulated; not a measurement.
{"formula": "Ca3Mo2O7", "space_group": "Cc", "property": "piezoelectric response", "method": {"name": "r²SCAN+U (U = 2.7 eV on Mo), from the Berry phases and stresses of strained cells, the Born charges and the vibrations at Γ, at 0 K, with those charges from Berry phases, and with the electronic permittivity in HSE06, in its magnetic order", "program": "dft", "known_error": "In our tests of r²SCAN on three crystals like wurtzite, d₃₃ was 2 to 20% from the measured one, and a soft crystal's coefficients, or those whose electrons' and atoms' parts largely cancel, can be much further off; none of those tests was on a magnet."}, "notes": ["Perturbation theory here doesn't take r²SCAN with spin, so the electronic permittivity, on which k² and g rest in part, is HSE06's. In our tests HSE06's electronic permittivity was 5% below the measured one in MnO, and 7 to 25% below PBEsol+U's in four oxides.", "The coefficients are the independent ones of one domain, in Voigt's notation, with x along a and y in the plane of a and b. e is for a held strain, and d for a free crystal.", "The remaining notes are on the crystal's structure and ground state.", "The gap in r²SCAN+U may be too narrow, but a U on Mo or W can also open a gap in a crystal that is really a metal.", "r²SCAN+U can choose the wrong magnetic order, or give one to a crystal that really has none.", "With a U, an order of the d orbitals can distort a crystal far more than it really does."], "structure": {"cell": {"a": 19.339, "b": 5.528, "c": 5.706, "beta": 90.16}, "sites": [["Ca", "4a", 0, 0.2342, 0], ["Ca", "4a", 0.1889, 0.2415, 0.8916], ["Ca", "4a", 0.3114, 0.2576, 0.3885], ["Mo", "4a", 0.1005, 0.2522, 0.4461], ["Mo", "4a", 0.3992, 0.2481, 0.9427], ["O", "4a", 0.0812, 0.0447, 0.7514], ["O", "4a", 0.1186, 0.4552, 0.1451], ["O", "4a", 0.1999, 0.164, 0.4788], ["O", "4a", 0.3001, 0.3379, 0.9808], ["O", "4a", 0.38, 0.0535, 0.6549], ["O", "4a", 0.4205, 0.4451, 0.2356], ["O", "4a", 0.4997, 0.1581, 0.9169]], "relaxed_in": "r²SCAN+U (U = 2.7 eV on Mo)", "starting_structure": "a calculated one from the Materials Project"}, "values": {"largest_longitudinal_e_C_per_m2": 0.45, "largest_longitudinal_d_pC_per_N": 4.5, "largest_shear_d_pC_per_N": 5.9, "size_of_hydrostatic_d_pC_per_N": 0.5, "largest_longitudinal_g_mV_m_per_N": 28.9, "largest_thickness_coupling_k2_percent": 0.6, "largest_shear_thickness_coupling_k2_percent": 1.3, "largest_clamped_film_e31f_C_per_m2": 0.6, "largest_harvesting_figure_GPa": 2.4, "e_C_per_m2": {"e11": -0.01, "e12": -0.01, "e13": 0.04, "e15": 0.08, "e24": -0.12, "e26": -0.04, "e31": 0.4, "e32": 0.17, "e33": -0.45, "e35": -0.02}, "d_pC_per_N": {"d11": -0.1, "d12": -0.2, "d13": 0.4, "d15": 1.2, "d24": -1.3, "d26": -0.7, "d31": 2.3, "d32": 2.6, "d33": -4.5, "d35": -0.5}, "elastic_constants_GPa": {"C11": 260, "C12": 102, "C13": 103, "C22": 214, "C23": 141, "C33": 237, "C44": 93.1, "C55": 67.7, "C66": 67.5, "C15": 6.3, "C25": -4.2, "C35": -1.8, "C46": -3.5}}, "ground_state": {"method": "r²SCAN+U", "program": "dft", "energy_above_hull_meV_per_atom": 10, "magnetic_order": "antiferromagnetic"}, "notes_on_the_results": {"notes": ["The longitudinal e is largest in size along c, at −0.45 C/m². Of that, +0.08 comes from the electrons with the atoms held, and −0.53 from the atoms' shifts.", "A plate's most nearly longitudinal thickness vibration has a coupling k² of up to 0.6%, with the plate's normal along c. Along it, the static permittivity with the cell held is 17.0, and the stiffness against stretching is 237 GPa. A shear thickness vibration's k² is up to 1.3%, with the normal along (x, y, z) = (−0.54, 0.00, 0.84). Its motion is along (x, y, z) = (0.85, 0.00, 0.53), with an e of 0.37 C/m² in size and a stiffness at zero field of 68.9 GPa. The static permittivity along that normal is 16.9.", "In a film that its substrate holds in the plane, the transverse coefficient e₃₁,f, which is the charge on its faces for a stretch in the plane, is up to 0.60 C/m² in size, with the film's normal along c. With that normal, e₃₁,f is +0.60 C/m² for a stretch along (x, y, z) = (1.00, 0.00, 0.00), against +0.44 for one across that. Of the +0.60, −0.08 comes from the electrons with the atoms held, and +0.68 from the atoms' shifts. The harvesting figure e₃₁,f²/ε is up to 2.4 GPa, with the normal along c, where the film's relative permittivity is 17.1.", "In size, the largest longitudinal d is 4.5 pC/N, along c. The largest voltage coefficient g of a plate with electrodes on its faces, which is d over the free crystal's permittivity, both along its normal, is 28.9 mV m/N, along c. The largest shear coefficient of any cut is 5.9 pC/N in size, with the field along (x, y, z) = (−0.55, 0.00, 0.84), and the shear in a plane that contains the field. The hydrostatic coefficient, which is the polarisation that an equal pressure on all sides gives, is 0.5 pC/N in size.", "For comparison, the crystal was relaxed again and calculated wholly in PBEsol, with a U of 4.38 eV on Mo. Its volume there is 1.4% smaller. That gives a largest longitudinal e of 0.42 C/m² and d of 4.3 pC/N. That relaxation, and any run in PBEsol with phonons or Berry phases, count in this record's times, but not in its values.", "The remaining notes are on the crystal's structure and ground state.", "The crystal's relaxation began in space group Cmc2_1 with 24 atoms in the primitive cell, and didn't keep that symmetry."]}, "run_times": {"this_property": ["r²SCAN+U finite-difference Γ-point phonons with their ground state (24 atoms, 72 k-points, spin-polarised): 2.8 h on 16 vCPUs (AMD EPYC).", "r²SCAN+U single point with Berry-phase polarisation, 82 runs (24 atoms, spin-polarised): from 5.0 min (6×6×6 k-mesh) to 13 min (7×7×7 k-mesh) on 16 vCPUs (AMD EPYC), summing to 11 h.", "HSE06 single point (24 atoms, 32 k-points, spin-polarised): 14 min on 16 vCPUs (AMD EPYC).", "HSE06 DFPT permittivity and Born charges with their ground state (24 atoms, 32 k-points, spin-polarised): 81 min on 32 vCPUs (AMD EPYC).", "PBEsol+U single point, 4 runs (24 atoms, spin-polarised): from 15 s (25 k-points, light settings) to 32 s (32 k-points) on 4 vCPUs (AMD EPYC), summing to 97 s.", "PBEsol+U search for the lowest filling of the orbitals, 2 runs (24 atoms, 15 k-points, spin-polarised, light settings): 24 to 99 s each on 4 vCPUs (AMD EPYC).", "PBEsol+U relaxation, 2 runs (24 atoms, spin-polarised): 38 s (32 k-points, 9 steps) and 50 s (147 k-points, 2 steps) on 16 vCPUs (AMD EPYC).", "PBEsol+U single point with band energies, 2 runs (24 atoms, 147 k-points, spin-polarised): 57 s (bands at 23 k-points) and 98 s (bands at 129 k-points) on 16 vCPUs (AMD EPYC).", "PBEsol+U DFPT Γ-point phonons, permittivity and Born charges with their ground state (24 atoms, 72 k-points, 576-point k-mesh for the field's response in a reduced basis, spin-polarised): 59 min on 32 vCPUs (Intel Xeon).", "PBEsol+U single point with Berry-phase polarisation, 9 runs (24 atoms, 6×6×6 k-mesh, spin-polarised): 4.2 to 5.4 min each on 16 vCPUs (AMD EPYC), summing to 42 min.", "Together these used 315 vCPU-hours."]}}